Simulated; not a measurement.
{"formula": "Th3As4", "space_group": "I-43d", "property": "Raman spectrum", "method": {"name": "harmonic modes at Γ, from force constants by displacements in r²SCAN+rVV10, and Born charges and Raman tensors by perturbation theory in r²SCAN, with Placzek's formula for a powder's areas at 532 nm and 300 K, off resonance", "program": "The DFT code, with our own scripts for the modes, their symmetries and their areas", "known_error": "In our tests on 40 insulators, half of 110 measured Raman lines were met within 1.4%, and nine in ten within 7%."}, "notes": ["Strongest means of largest area. Widths aren't calculated, and a narrow line may stand taller.", "Only a few kinds of bond are examined in naming a mode's motion, so it may also stretch others.", "The vibrations are calculated without spin–orbit coupling, which can shift them with such heavy atoms.", "Stability away from Γ wasn't calculated.", "The remaining notes are on the crystal's structure and ground state.", "With spin–orbit coupling a gap in r²SCAN+rVV10 is usually too narrow, so it needn't be nearer the real one than the gap without."], "caution": "Some of these results are doubtful; see the notes after them.", "structure": {"cell": {"a": 8.872}, "sites": [["Th", "12a", 0.375, 0, 0.25], ["As", "16c", 0.0782, 0.0782, 0.0782]], "relaxed_in": "r²SCAN+rVV10", "starting_structure": "a calculated one from the Materials Project"}, "values": {"lines_allowed_by_symmetry": 9, "strongest_line_cm-1": null, "strongest_line_percent_of_area": null, "strongest_line_efficiency_1e-9_per_cm_per_sr": null, "total_efficiency_1e-9_per_cm_per_sr": null, "lines": [{"frequency_cm-1": 77, "symmetry": "T2", "area_percent_of_strongest": null, "kinetic_energy_and_motion": "Th 96%"}, {"frequency_cm-1": 83, "symmetry": "E", "area_percent_of_strongest": null, "kinetic_energy_and_motion": "Th 97%"}, {"frequency_cm-1": 119, "symmetry": "T2", "area_percent_of_strongest": null, "kinetic_energy_and_motion": "Th 81%, As 19%"}, {"frequency_cm-1": 142, "symmetry": "A1", "area_percent_of_strongest": null, "kinetic_energy_and_motion": "As 100%; stretches Th–As"}, {"frequency_cm-1": 144, "symmetry": "T2", "area_percent_of_strongest": null, "kinetic_energy_and_motion": "As 85%, Th 15%; stretches Th–As"}, {"frequency_cm-1": 158, "symmetry": "T2", "area_percent_of_strongest": null, "kinetic_energy_and_motion": "As 72%, Th 28%; stretches Th–As"}, {"frequency_cm-1": 161, "symmetry": "T2", "area_percent_of_strongest": null, "kinetic_energy_and_motion": "As 90%; stretches Th–As"}, {"frequency_cm-1": 177, "symmetry": "E", "area_percent_of_strongest": null, "kinetic_energy_and_motion": "As 100%"}, {"frequency_cm-1": 185, "symmetry": "E", "area_percent_of_strongest": null, "kinetic_energy_and_motion": "As 98%; stretches Th–As"}], "optical_modes_by_where_symmetry_allows_them": {"Raman": "A1 + 3E", "Raman and infrared": "5T2", "neither Raman nor infrared": "2A2 + 5T1"}, "mean_electronic_permittivity": 19.94}, "ground_state": {"method": "r²SCAN+rVV10", "program": "dft", "energy_above_hull_meV_per_atom": 0, "magnetic_order": "none"}, "notes_on_the_results": {"notes": ["In r²SCAN+rVV10 the least direct gap is only 0.61 eV, under our limit of 0.7 eV, below which a response of third order depends strongly on the gap, and may not be converged. So the lines' areas are unsettled, and nothing that rests on them counts as a value.", "By the unsettled areas, the line of largest area, at 161 cm⁻¹ and of symmetry T2, has an efficiency of 9234 × 10⁻⁹ per cm and steradian, and 30% of the area of all the transverse lines. Together, they have 30610 × 10⁻⁹ per cm and steradian.", "The line at 185 cm⁻¹ is 85% as strong as the strongest, so a small error could make them change places.", "With a least direct gap of only 0.61 eV in r²SCAN+rVV10, the Raman strengths are rough, and in our test a gap of 1.2 eV gave ZnO the wrong strongest line. They grow fast as a gap narrows, so any error in the gap shows in them, and a laser of 2.33 eV that is near the real gap, or above it, gives other strengths, by resonance.", "Polar modes are given at their transverse frequencies, with only the Raman area that is scattered within about 15 cm⁻¹ of those. Their longitudinal and oblique waves scatter at other frequencies, up to 202 cm⁻¹, and are left out of the lines, the total and the shares.", "The remaining notes are on the crystal's structure and ground state.", "At its size, the gap in r²SCAN+rVV10 is typically 20 to 40% too narrow, by our tests, and can be under half the real one."]}, "run_times": {"this_property": ["r²SCAN+rVV10 finite-difference Γ-point phonons with their ground state (14 atoms, 5×5×5 k-mesh): 89 s on 16 vCPUs (AMD EPYC).", "r²SCAN DFPT permittivity and Born charges with their ground state (14 atoms, 5×5×5 k-mesh, further k-points of its own for the field's response): 34 s on 16 vCPUs (AMD EPYC).", "r²SCAN DFPT Raman tensors and χ⁽²⁾ with their ground state (14 atoms, 3×3×3 k-mesh, 6×6×6 k-mesh for the density and further k-points of its own for the field's response): 6.6 min on 16 vCPUs (Intel Xeon).", "Together these used 2.3 vCPU-hours."]}}